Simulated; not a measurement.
{"formula": "Ca2AlMoO5", "space_group": "Cc", "property": "orbital make-up of the electronic states", "method": {"name": "r²SCAN+U (U = 2.7 eV on Mo), with Löwdin's projections of the states", "program": "our DFT code", "known_error": "In our tests on eleven compounds of Cr to Ni, VASP's U, which acts on other orbitals than our DFT code's, gave the d states 1 to 9 points more of the valence edge, in one made the lowest empty state another band's, and moved the d states' centre up by up to 0.4 eV and the anion's p down by up to 0.6 in the five where those were compared, while another choice of orbitals often changes a share by 10 to 60% of itself."}, "notes": ["Our DFT code projects the states on free atoms' orbitals, made orthogonal by Löwdin's method, and our own script averages over energy, so counts and shares are approximate.", "A shell's centre is the mean energy of the middle 80% of its filled states, over all its element's atoms, and its marks are the means around their 10% and 90% points. Its count includes its share of the bonds, so a formally empty shell has one too.", "What a shell has below the lowest energy that is counted, as in the 2s bands of N, O and F, is left out, so its count can be short.", "Energies are from the valence-band top, and states are counted down to −12 eV. A shell may have gaps between its marks, so its centre is a mean and needn't be a level. Weight in a distant band can pull a mark far out, and the centre too.", "The U lowers the filled states of the shell that it acts on and raises the empty ones, so these figures depend on its size.", "The shares of the highest filled and the lowest empty state are means over any states that are degenerate with them. Those within 0.3 eV can differ, since a flatter band nearby can outweigh that state.", "The empty d shell of Ca is projected on for the shares, and not for the counts.", "The d shell of Ca is wide enough to take in part of the neighbours' states, so its weight in the filled states can be too high.", "The remaining notes are on the crystal's structure and ground state.", "The gap in r²SCAN+U may be too narrow, but a U on Mo or W can also open a gap in a crystal that is really a metal.", "r²SCAN+U can choose the wrong magnetic order, or give one to a crystal that really has none."], "caution": "Some of these results are doubtful; see the notes after them.", "values": {"filled_shells": {"Al 3p": {"electrons_per_atom": 0.7, "centre_eV": -5.51, "lower_mark_eV": -6.7, "upper_mark_eV": -3.8}, "Mo 4d": {"electrons_per_atom": 4.2, "centre_eV": -3.09, "lower_mark_eV": -5.9, "upper_mark_eV": -0.3}, "O 2p": {"electrons_per_atom": 5.2, "centre_eV": -4.21, "lower_mark_eV": -6.1, "upper_mark_eV": -2.6}}, "shares_within_0.3_eV_of_the_valence_band_top_percent": {"Mo 4d": 57, "O 2p": 37, "Ca 3d": 3, "the rest": 3}, "shares_within_0.3_eV_of_the_conduction_band_bottom_percent": {"Mo 4d": 10, "Ca 3d": 7, "O 2p": 4, "Al 3p": 2, "the rest": 77}, "shares_of_the_highest_filled_state_percent": {"Mo 4d": 56, "O 2p": 40, "Ca 3d": 2, "the rest": 2}, "shares_of_the_lowest_empty_state_percent": {"Mo 4d": 9, "Ca 3d": 6, "O 2p": 1, "Al 3p": 1, "the rest": 83}}, "structure": {"cell": {"a": 15.267, "b": 5.768, "c": 5.623, "beta": 110.55}, "sites": [["Ca", "4a", 0, 0.2185, 0], ["Ca", "4a", 0.2289, 0.2735, 0.1368], ["Al", "4a", 0.361, 0.1756, 0.7741], ["Mo", "4a", 0.1134, 0.2518, 0.5696], ["O", "4a", 0.0904, 0.4465, 0.8533], ["O", "4a", 0.1356, 0.0514, 0.2872], ["O", "4a", 0.2621, 0.3399, 0.7515], ["O", "4a", 0.3588, 0.0733, 0.4658], ["O", "4a", 0.465, 0.3337, 0.8897]], "relaxed_in": "r²SCAN+U (U = 2.7 eV on Mo)", "starting_structure": "a calculated one from the Materials Project"}, "ground_state": {"method": "r²SCAN+U", "program": "our DFT code", "energy_above_hull_meV_per_atom": 26, "magnetic_order": "antiferromagnetic"}, "notes_on_the_results": {"notes": ["The rest of the states lies in shells that aren't named, such as most elements' outer s, or in no orbital, as between the atoms. At the conduction-band bottom it is so large that the named shells are a poor description. Most metals' empty p shells aren't projected on, so their neighbours' counts and shares take in part of that weight."]}, "run_times": {"this_property": ["Our DFT code, r²SCAN+U single point with density of states, 2 runs (18 atoms, 5×5×5 k-mesh, 11×11×11 k-mesh for the density of states, spin-polarised): 4.6 to 6.2 min each on 16 vCPUs (AMD EPYC).", "Of these, the runs added for the analysis of the shells (methods run: r²SCAN+U) used 74 vCPU-minutes.", "Of these, the runs added for the analysis of the band edges (methods run: r²SCAN+U) used 1.7 vCPU-hours.", "A calculation may also rest on runs that weren't added for it."]}}